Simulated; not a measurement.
{"formula": "YCo12", "space_group": "I4/mmm", "property": "plasma frequency and Fermi velocity", "method": {"name": "r²SCAN", "program": "The DFT code and BoltzTraP2 26.3.1", "known_error": "In our tests on 28 metals, its plasma frequencies missed the measured ones by 13% in the median and were mostly too high, most of all in the magnets Fe and FeSn, at 1.7 and 2.6 times the measured."}, "notes": ["BoltzTraP2 interpolated the bands from 847 irreducible k-points. The sums over the Fermi surface are at 300 K, without spin–orbit coupling. The plasma frequency is Drude's, unscreened. All electrons are taken to have one mean free path λ, which isn't calculated. Correlations that make electrons heavier are left out.", "These are the figures of the magnetic order that is given, and can change much with that order.", "The remaining notes are on the crystal's structure and ground state.", "r²SCAN puts the magnetic metals Cr, Fe and Co too low in energy beside many of their compounds, so one that has been made can seem unstable, most of all where that element is among its competing phases.", "r²SCAN can give a metal moments that are too large, or that the real one lacks, and can choose the wrong order."], "structure": {"cell": {"a": 8.25, "c": 4.615}, "sites": [["Y", "2a", 0, 0, 0], ["Co", "8f", 0.25, 0.25, 0.25], ["Co", "8i", 0.3603, 0, 0], ["Co", "8j", 0.2725, 0.5, 0]], "relaxed_in": "r²SCAN", "starting_structure": "a guess, made by putting other elements into another crystal's structure, and relaxing or resizing it with learned potentials"}, "values": {"plasma_frequency_eV": 4.43, "rms_fermi_velocity_1e5_m_per_s": 3.46, "resistivity_times_mean_free_path_1e-16_ohm_m2": 11.8, "lowest_plasma_frequency_eV": 4.37, "highest_plasma_frequency_eV": 4.55, "resistivity_times_mean_free_path_along_best_axis_1e-16_ohm_m2": 11.8, "resistivity_times_mean_free_path_along_worst_axis_1e-16_ohm_m2": 11.9, "spin_polarisation_of_current_percent": 64}, "ground_state": {"method": "r²SCAN", "program": "dft", "energy_above_hull_meV_per_atom": 14, "magnetic_order": "ferromagnetic"}, "notes_on_the_results": {"notes": ["The plasma frequency is 4.37 eV in the ab plane and 4.55 along c, with a root mean square of 4.43.", "The resistivity times λ is 11.8 × 10⁻¹⁶ Ω m² in the ab plane and 11.9 along c, with a harmonic mean of 11.8.", "The mean plasma frequency is 4.02 eV for the majority spin and 1.87 eV for the minority spin, which add in squares. In these sums the two spins have 0.14 and 0.62 states per eV and atom, with root-mean-square velocities of 7.28 and 1.62 × 10⁵ m/s. With one relaxation time, the current's spin polarisation is 64%, in favour of the majority spin."]}, "run_times": {"this_property": ["r²SCAN single point with band energies, 13 runs (13 atoms, 648 k-points, spin-polarised): from 19 s (bands at 60 k-points) to 39 s (bands at 282 k-points) on 16 vCPUs (AMD EPYC), summing to 6.7 min.", "BoltzTraP2, band interpolation and Boltzmann transport, 4 runs (13 atoms): from 24 s (19 bands, 60 irreducible k-points) to 37 s (20 bands, 847 irreducible k-points) on 4 vCPUs (AMD EPYC), summing to 2.0 min.", "Together these used 1.9 vCPU-hours."]}}